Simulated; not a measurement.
{"formula": "Ti8GeSi7", "space_group": "P-1", "property": "barrier to an atom's migration", "of": {"atom": "Si", "mechanism": "vacancy", "path": "the easiest"}, "method": {"name": "r²SCAN in a supercell, on paths from nudged elastic bands in the learned potential PET-MAD", "program": "The DFT code, with UPET 0.3.1 and ASE 3.30 for the paths", "known_error": "For vacancies in eight pure metals in our tests, plain r²SCAN missed measured barriers by 0.12 eV on average."}, "notes": ["The barrier is the least energy, above the lowest form of one isolated vacancy, at which the hops that were found join into an endless path. The energy to make the vacancy, its binding to other defects, and zero-point motion are left out.", "The supercell has 64 atoms and repeats every 9.8 Å, with the crystal's lattice held. The vacancy is neutral, since the crystal is a metal.", "The potential's own values, the neighbours at the saddle and the size corrections come from structures that the learned potential PET-MAD relaxed and DFT didn't. The potential was trained on r²SCAN.", "Each energy has its own size correction, for the strain between the defect and its periodic copies, which the potential finds in a cell of 256 atoms.", "An element's sites are numbered in the order in which the structure lists them.", "Fixed settings of the search for hops, unless a run says otherwise: BFGS relaxes the defect's forms to 0.015 eV/Å or for 150 steps, whichever comes first. A band starts with 5 to 9 images between its ends, and has springs of 1 eV/Å² and the improved tangent. FIRE moves it to 0.3 eV/Å or for 25 steps, and then, with its top image climbing and looser limits for the others, to 0.04 eV/Å or for 80 steps. A band that passes a resting place is split there. A top image that hasn't settled is then moved on its own, by BFGS. A hop is given up if its ends relax to other places, if over 0.12 eV/Å is left on its top image, or if an atom jumps over 2.2 Å between images. In a larger cell BFGS relaxes each form and saddle to 0.01 eV/Å or for 110 steps, with a saddle kept from moving along its band. Any band still running 120 minutes into the search is stopped, and so is any relaxation at 180 minutes.", "Fixed settings of DFT's correction of a hop: it takes up to 10 quasi-Newton steps, which start from the potential's force constants and move no atom over 0.2 Å. They end once the next is predicted to change the energy by under 0.02 eV, or 0.06 after the last that is allowed, and that change is added. A saddle whose first forces reach 0.15 eV/Å (rms) is also tested by a step off it, if any step is left."], "caution": "Some of these results are doubtful; see the notes after them.", "values": {"barrier_eV": 1.02, "path_crosses_the_crystal": "along [112]", "hops_calculated_in_DFT": [{"between": "Si6 and Si2", "length_Å": 2.39, "saddle_above_the_lowest_form_eV": 0.98}, {"between": "Si5 and Si6", "length_Å": 2.39, "saddle_above_the_lowest_form_eV": 0.99}, {"between": "Si5 and Si5", "length_Å": 2.39, "saddle_above_the_lowest_form_eV": 0.99}, {"between": "Si2 and Si3", "length_Å": 2.39, "saddle_above_the_lowest_form_eV": 1.0}, {"between": "Si3 and Si3", "length_Å": 2.39, "saddle_above_the_lowest_form_eV": 1.02}], "energy_above_the_lowest_form_eV": {"Si7": 0.0, "Si4": 0.0}, "neighbours_of_the_moving_atom": {"at_the_limiting_saddle": "4 Ti at 2.47 Å and 2 Si at 2.69 Å", "nearest_other_atom_there": "Ti at 3.35 Å", "nearest_Ti_there_had_they_not_moved": "2.37 Å", "nearest_Ti_when_it_is_on_its_lattice_site": "7 at 2.56 to 2.75 Å"}, "size_correction_in_the_barrier_eV": 0.02, "by_the_learned_potential_alone": {"barrier_eV": 1.1, "energies_along_the_limiting_hop_without_size_correction_eV": [0.25, 0.44, 0.86, 1.08, 0.92, 0.49, 0.26], "limiting_hop_bows_by_Å": 0.0}}, "structure": {"cell": {"a": 8.227, "b": 8.233, "c": 8.837, "alpha": 110.16, "beta": 110.12, "gamma": 105.11}, "sites": [["Ti", "2i", 0.0361, 0.2114, 0.3754], ["Ti", "2i", 0.0871, 0.405, 0.1279], ["Ti", "2i", 0.1625, 0.8411, 0.3771], ["Ti", "2i", 0.2143, 0.0393, 0.1246], ["Ti", "2i", 0.2862, 0.4585, 0.872], ["Ti", "2i", 0.3359, 0.6592, 0.6243], ["Ti", "2i", 0.4129, 0.0894, 0.8751], ["Ti", "2i", 0.4608, 0.2888, 0.6227], ["Ge", "2i", 0.2594, 0.7118, 0.1248], ["Si", "2i", 0.0121, 0.4679, 0.625], ["Si", "2i", 0.0934, 0.1368, 0.8748], ["Si", "2i", 0.1565, 0.112, 0.625], ["Si", "2i", 0.2382, 0.7831, 0.8725], ["Si", "2i", 0.344, 0.3869, 0.3751], ["Si", "2i", 0.4068, 0.3622, 0.1249], ["Si", "2i", 0.49, 0.0353, 0.3773]], "relaxed_in": "r²SCAN", "starting_structure": "an ordered model of a disordered alloy, made by putting other elements into a structure from the Materials Project or the Crystallography Open Database and relaxing it with the learned potential PET-OMat"}, "ground_state": {"method": "r²SCAN", "program": "dft", "energy_above_hull_meV_per_atom": 8, "magnetic_order": "none"}, "notes_on_the_results": {"notes": ["As the potential relaxes it, without DFT, the vacancy is lowest at Si4. It is 0.01 eV higher at Si7, 0.23 eV higher at Si5, 0.24 eV higher at Si6 and 0.25 eV higher at Si2.", "For the lowest vacancy, the limiting saddle, the other form and 3 of the other saddles, DFT's energy is that of a structure which the potential relaxed and DFT didn't, since DFT's forces on it were already small. Only hops between Si's own sites were tried, though in an alloy a path through another element's may be lower.", "On the potential's vacancy and saddle, r²SCAN found forces of 0.07 eV/Å (rms), so small that the energy to be gained by relaxing was only estimated.", "No barrier is given for all three directions, since the lowest path that was found between Si's own sites needs a hop of 3.43 Å, while Ge's lie 2.46 Å from them, so that a cycle of jumps through those, which isn't tried, may be lower.", "In the supercell the potential has 1.09 eV for the saddle that limits its own easiest path, and on the same structures, with no atom moved, a second potential, PET-OMat, has 0.99 eV.", "The search follows a limited number of forms and hops, and can miss a lower path. Of 52 candidate hops, 14 were followed to a saddle."]}, "run_times": {"this_property": ["The learned potential PET-MAD, relaxations and nudged elastic bands for a vacancy's hops (63 atoms, at least 14 paths, minima and saddles relaxed again with 255 atoms): 6.2 min on 16 vCPUs (AMD EPYC).", "The learned potential PET-MAD, finite-difference Hessian to precondition DFT's steps, 7 runs (63 atoms): 61 s to 1.9 min each on 4 vCPUs (AMD EPYC), summing to 8.9 min.", "r²SCAN single point, 8 runs (63 atoms, 60 k-points): 38 s to 1.9 min each on 16 vCPUs (AMD EPYC), summing to 11 min.", "Together these used 5.2 vCPU-hours."]}}